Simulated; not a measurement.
{"formula": "BaLaAuS3", "space_group": "Cmcm", "property": "electric field gradients and quadrupole couplings", "method": {"name": "r²SCAN+rVV10", "program": "dft", "known_error": "These runs use's own PAW data, which differ from the ground state's."}, "notes": ["The gradients are for atoms at rest. Vzz is the tensor's principal value of largest size. A coupling is the size of eQVzz/h, for the isotope's tabulated quadrupole moment Q (Stone, IAEA, INDC(NDS)-0833, 2021). A site's number counts its element's sites in the structure's order.", "Spin–orbit coupling is left out, which can move the gradients at and beside Au. In our tests it moved some heavy elements' by next to nothing, and Bi's in Bi₂Se₃ by over half.", "The remaining notes are on the crystal's structure and ground state.", "The gap in r²SCAN+rVV10 is typically 20 to 30% too narrow, by our tests."], "caution": "Some of these results are doubtful; see the notes after them.", "values": {"sites": {"Ba": {"Vzz_1e21_V_per_m2": 2.38, "asymmetry": 0.87, "isotope": "137Ba", "quadrupole_coupling_size_MHz": 13.6, "highest_NQR_line_MHz": 7.6}, "La": {"Vzz_1e21_V_per_m2": 4.04, "asymmetry": 0.02, "isotope": "139La", "quadrupole_coupling_size_MHz": 20.1, "highest_NQR_line_MHz": 4.31}, "Au": {"Vzz_1e21_V_per_m2": -12.6, "asymmetry": 0.72, "Vzz_axis": "along c", "isotope": "197Au", "quadrupole_coupling_size_MHz": 167, "highest_NQR_line_MHz": 90.6}, "S1": {"Vzz_1e21_V_per_m2": -7.67, "asymmetry": 0.8, "isotope": "33S", "quadrupole_coupling_size_MHz": 12.9, "highest_NQR_line_MHz": 7.09}, "S2": {"Vzz_1e21_V_per_m2": 10.0, "asymmetry": 0.01, "isotope": "33S", "quadrupole_coupling_size_MHz": 16.8, "highest_NQR_line_MHz": 8.39}}}, "structure": {"cell": {"a": 4.206, "b": 13.653, "c": 10.687}, "sites": [["Ba", "4c", 0, 0.2531, 0.25], ["La", "4a", 0, 0, 0], ["Au", "4c", 0, 0.5342, 0.25], ["S", "4c", 0, 0.9215, 0.25], ["S", "8f", 0, 0.3591, 0.5608]], "relaxed_in": "r²SCAN+rVV10", "starting_structure": "a calculated one, made by putting other elements into a structure from the Materials Project or the Crystallography Open Database and relaxing it with the learned potential PET-OMat"}, "ground_state": {"method": "r²SCAN+rVV10", "program": "dft", "energy_above_hull_meV_per_atom": 27, "magnetic_order": "none"}, "notes_on_the_results": {"notes": ["By Löwdin's projections in the DFT code, Au's d orbitals hold 9.68 electrons, and dxy + dx²−y² − (dxz + dyz)/2 − dz² is +0.03, with z along the axis of Vzz. These counts move charge from anions to cations, so they compare only between sites with like neighbours, and to about 0.03 electron. A positive imbalance makes Vzz more positive, but uneven p orbitals, which aren't counted, often outweigh it.", "The gradient at Au is less sure than the known error says. Those of linear gold(I) were 11 to 38% too small, and those of square-planar gold(III) up to 1.9 mm/s off, most of all where the measured one is near zero.", "Where the asymmetry is near 1, Vzz's sign and axis say little."]}, "run_times": {"this_property": ["r²SCAN+rVV10 single point with electric field gradients (12 atoms, 144 k-points): 33 s on 4 vCPUs (Intel Xeon).", "r²SCAN+rVV10 single point (12 atoms, 144 k-points): 37 s on 4 vCPUs (AMD EPYC).", "Together these used 4.7 vCPU-minutes."]}}